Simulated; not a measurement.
{"formula": "Zr2TiPd4Sb4", "space_group": "I-42m", "property": "band gap", "method": {"name": "HSE06, without phonons or spin–orbit coupling, but for the values that name the coupling", "program": "dft", "known_error": "In our tests on nine compounds of Pd, Pt or Ir without moments, none an oxide, fluoride or chloride, HSE06 missed the measured gap by 0.3 eV on average, either way."}, "notes": ["The change that spin–orbit coupling makes to the gap is from HSE06 made self-consistent with it.", "Coordinates of k are in the reciprocal axes of the conventional cell."], "values": {"band_gap_eV": 0.77, "gap_type": "indirect", "valence_top_at": "zone-boundary point k = (0.5, 0.5, 0)", "conduction_bottom_at": "zone-boundary point k = (0, 0, 1)", "least_direct_gap_eV": 1.16, "least_direct_gap_at": "Γ", "band_gap_with_spin_orbit_eV": 0.78, "least_direct_gap_with_spin_orbit_eV": 1.12}, "structure": {"cell": {"a": 6.287, "c": 12.426}, "sites": [["Zr", "4d", 0, 0.5, 0.25], ["Ti", "2a", 0, 0, 0], ["Pd", "8i", 0.2336, 0.2336, 0.1255], ["Sb", "4c", 0, 0.5, 0], ["Sb", "4e", 0, 0, 0.2634]], "relaxed_in": "r²SCAN", "starting_structure": "a calculated one from the Open Quantum Materials Database"}, "ground_state": {"method": "r²SCAN", "program": "dft", "energy_above_hull_meV_per_atom": 6, "band_gap_eV": 0.65, "band_gap_with_spin_orbit_eV": 0.65, "magnetic_order": "none"}, "run_times": {"this_property": ["HSE06 single point with band energies (11 atoms, 75 k-points, bands at 6 k-points): 57 s on 16 vCPUs (AMD EPYC).", "HSE06 single point (11 atoms, 16 k-points): 12 s on 16 vCPUs (AMD EPYC).", "HSE06+SOC single point (11 atoms, 16 k-points): 71 s on 16 vCPUs (AMD EPYC).", "Together these used 37 vCPU-minutes."]}}